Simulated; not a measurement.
{"formula": "ZrS2I2", "space_group": "C2/m", "property": "relaxed structure and formation energy", "method": {"name": "r²SCAN+rVV10", "program": "dft", "known_error": "On layered crystals in our tests, it missed measured formation enthalpies by 0.08 eV per atom and volumes by 1.9% on average. Its competing phases and elements may have used any of our builds. Put on one zero, their energies agreed within 0.13 meV per atom in nine of ten, but about one magnetic run in fifty ended in another state."}, "notes": ["The values with spin–orbit coupling rest on a further run, with no atom moved. All the others leave it out.", "The hull is built from a list of measured and predicted phases of these elements, in the same method. Most of those were relaxed by a learned potential and then loosely by DFT, which in a few left the potential's cell as it was.", "In our tests the cohesive energies of 22 transition metals missed by 0.4 eV per atom on average, and a compound carries its elements' errors in proportion.", "A label such as S1 counts that element's sites, in the structure's order.", "The gap in r²SCAN+rVV10 is typically 20 to 30% too narrow, by our tests.", "With spin–orbit coupling a gap in r²SCAN+rVV10 is usually too narrow, so it needn't be nearer the real one than the gap without."], "structure": {"cell": {"a": 7.287, "b": 12.346, "c": 7.468, "beta": 110.29}, "sites": [["Zr", "4g", 0, 0.1364, 0], ["S", "4i", 0.1215, 0, 0.2853], ["S", "4i", 0.2883, 0, 0.1116], ["I", "8j", 0.2401, 0.1991, 0.7542]], "relaxed_in": "r²SCAN+rVV10", "before_relaxation": {"source": "a guess, made by putting other elements into a structure that a learned potential had relaxed, and scaling its cell", "space_group": "C2/m", "cell": {"a": 7.112, "b": 13.098, "c": 7.85, "beta": 108.18}, "sites": [["Zr", "4g", 0, 0.1381, 0], ["S", "4i", 0.1006, 0, 0.3072], ["S", "4i", 0.3289, 0, 0.1022], ["I", "8j", 0.2436, 0.2137, 0.7787]]}}, "values": {"formation_energy_eV_per_atom": -1.109, "energy_above_hull_meV_per_atom": 12, "cohesive_energy_eV_per_atom": 4.12, "band_gap_eV": 1.57, "gap_is_direct": false, "least_direct_gap_eV": 1.58, "density_g_per_cm3": 4.31, "volume_Å3_per_atom": 31.51, "magnetic_order": "none", "formation_energy_with_spin_orbit_eV_per_atom": -1.1, "band_gap_with_spin_orbit_eV": 1.41, "least_direct_gap_with_spin_orbit_eV": 1.48, "dimensions_of_bonding": 2, "is_polar": false, "nearest_neighbours_Å": {"S–S": 2.06, "Zr–S": 2.59, "Zr–I": 2.94}, "neighbours": {"Zr": "4 S (2 at 2.59 and 2 at 2.62 Å) and 4 I (2 at 2.94 and 2 at 3.04 Å)", "S1": "1 S at 2.06 Å and 2 Zr at 2.62 Å", "S2": "1 S at 2.06 Å and 2 Zr at 2.59 Å", "I": "2 Zr at 2.94 and 3.04 Å (100° apart)"}, "shortest_distances_of_other_pairs_Å": {"Zr–Zr": 3.37}, "lowest_mixture_of_other_formulas": [{"formula": "ZrS3", "space_group": "P2_1/m", "share_of_atoms": 0.533, "formation_energy_eV_per_atom": -1.439, "structure_is_from": "the Materials Project"}, {"formula": "ZrI4", "space_group": "P2/c", "share_of_atoms": 0.333, "formation_energy_eV_per_atom": -1.061, "structure_is_from": "the Materials Project"}, {"formula": "I2", "share_of_atoms": 0.133}], "energy_above_that_mixture_meV_per_atom": 12}, "notes_on_the_results": {"notes": ["DFT reaches this structure both by itself and after a learned potential has taken the relaxation's first steps. No distortion of lower symmetry was looked for, except any that an order of spins or orbitals brings, so the crystal may be unstable against one.", "Through its 4 S and 4 I, Zr shares a face with 1 Zr, and edges with 2 Zr.", "The strongest bonds, judged by their lengths, form layers, and the shortest contact between those is I–I at 4.05 Å.", "The formation energy is relative to ω-Zr (lower in r²SCAN+rVV10 than its usual form), orthorhombic S₈ and solid I₂.", "Another structure of this formula, one from Alexandria in space group P-1, lies 5 meV per atom below the crystal, which counts as a tie, and its volume is about 2% smaller.", "No moments survive from a start with parallel spins.", "The band gap is indirect, from a point near k = (0.37, 0, −0.43) to a point near k = (0.44, 0, −0.62). At their nearest, the two edges' k-points lie 0.17 Å⁻¹ apart. The least direct gap lies at a point near k = (0.37, 0, −0.46). Here k is in the reciprocal axes of the conventional cell."]}, "run_times": {"relaxation_and_ground_state": ["The learned potential PET-MAD, first guess at the structure, which DFT may not use (10 atoms): 14 s on 4 vCPUs (AMD EPYC).", "r²SCAN+rVV10 single point, 3 runs (10 atoms): from 5 s (3×3×3 k-mesh) to 12 s (36 k-points, spin-polarised) on 4 vCPUs (AMD EPYC), summing to 28 s.", "r²SCAN+rVV10 relaxation, 4 runs (10 atoms): from 5 s (32 k-points, 2 steps) to 11 s (36 k-points, 8 steps) on 16 vCPUs (Intel Xeon), summing to 31 s.", "r²SCAN+rVV10 single point with band energies, 2 runs (10 atoms, 32 k-points): 8 s (bands at 78 k-points) and 8 s (bands at 46 k-points) on 16 vCPUs (Intel Xeon).", "r²SCAN+rVV10 single point with band energies (10 atoms, 32 k-points, bands at 17 k-points): 8 s on 4 vCPUs (AMD EPYC).", "r²SCAN+rVV10+SOC single point with band energies, 2 runs (10 atoms, 3×3×3 k-mesh): 8 s (with a search for the band edges over many further k-points) and 12 s (bands at 16 k-points) on 16 vCPUs.", "Together these used 21 vCPU-minutes."]}}